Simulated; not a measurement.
{"formula": "Na2Nb2(P2O7)3", "space_group": "P6_3/m", "property": "surface energy and band edges", "of": {"face": "(1 0 -1 0)", "terminations": ["2 O, with O at 0.62 Å beneath it as cut", "4 O, with 2 O at 0.36 Å beneath it as cut"]}, "method": {"name": "r²SCAN on a slab", "program": "dft"}, "notes": ["The cut parts a slightly buckled plane of atoms, and a face that ends in the whole plane can have very different values.", "The cut breaks 6.9 Na–O (2.34 to 2.37 Å), 1.7 Nb–O (1.97 Å) and 1.7 P–O (1.55 Å) bonds per nm², for the two new faces together.", "The slab's two sides differ, so its energy and stress are their means, and any pair of numbers is in the order of the terminations.", "The slab is bare and stoichiometric. A learned potential (PET-OMat) chose its cut.", "The remaining notes are on the crystal's structure and ground state.", "In a wide-gap oxide of Ti, V, Nb, Ta, Mo or W, the gap in r²SCAN is typically 0 to 15% below the measured edge of absorption, by our tests."], "caution": "Some of these results are doubtful; see the notes after them.", "values": {"mean_surface_energy_J_per_m2": null, "ionisation_energy_eV": null, "electron_affinity_eV": null}, "structure": {"cell": {"a": 9.098, "c": 12.652}, "sites": [["Na", "2a", 0, 0, 0.25], ["Na", "2b", 0, 0, 0], ["Nb", "4f", "1/3", "2/3", 0.0264], ["P", "12i", 0.0223, 0.36, 0.6346], ["O", "6h", 0.4432, 0.3786, 0.25], ["O", "12i", 0.0419, 0.2096, 0.6265], ["O", "12i", 0.1433, 0.5104, 0.5647], ["O", "12i", 0.1612, 0.6771, 0.1134]], "relaxed_in": "r²SCAN", "starting_structure": "a calculated one from the Materials Project", "slab": {"atoms": 186, "thickness_A": 23.6, "surface_cell": {"a": 9.1, "b": 12.65, "gamma": 90.0}}}, "ground_state": {"method": "r²SCAN", "program": "dft", "energy_above_hull_meV_per_atom": 0, "magnetic_order": "none"}, "notes_on_the_results": {"notes": ["As cut, the slab has an electric field inside, from a polar cut or from charge that passes between its sides, and it wasn't relaxed. Another termination of this face needn't have one. Such a field tilts a slab's levels, and makes its energy depend on its thickness. So its figures are unreliable, and none is given as a value."], "on_the_method": {"known_error": "None applies, since it gives no value."}}, "run_times": {"this_property": ["The learned potential PET-OMat, first guess at the structure, which DFT may not use (62 atoms): 17 s on 4 vCPUs (AMD EPYC).", "The learned potential PET-OMat, screening and relaxations of candidate slabs, 6 runs: from 13 s (at most 128 atoms) to 29 min (at most 200 atoms, 6 faces) on 16 vCPUs (AMD EPYC), summing to 65 min.", "r²SCAN single point, 24 runs: from 14 s (62 atoms, 24 k-points) to 17 min (186 atoms, 24 k-points, cell with vacuum) on 16 vCPUs (Intel Xeon), summing to 88 min.", "r²SCAN relaxation in a fixed cell, 6 runs (4 k-points, cell with vacuum): from 2.8 min (124 atoms, 11 steps) to 8.5 min (248 atoms, 10 steps) on 16 vCPUs (Intel Xeon), summing to 35 min.", "r²SCAN single point with band energies, 4 runs: from 19 s (62 atoms, 18 k-points, bands at 1 k-point) to 11 min (310 atoms, 4 k-points, bands at 12 k-points, cell with vacuum) on 16 vCPUs (Intel Xeon), summing to 24 min.", "r²SCAN single point with band energies (62 atoms, 2×2×2 k-mesh, bands at 1 k-point): 35 s on 4 vCPUs (Intel Xeon).", "HSE06 single point (62 atoms, 2×2×2 k-mesh): 31 s on 32 vCPUs (Intel Xeon).", "HSE06 single point, 2 runs (cell with vacuum): 3.6 min (124 atoms, 2 k-points) and 7.2 min (186 atoms, 1 k-point) on 16 vCPUs (Intel Xeon).", "Together these used 60 vCPU-hours.", "These runs were for 7 cuts of its faces together."]}}